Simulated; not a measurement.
{"formula": "HfAl4C4", "space_group": "P-3m1", "property": "surface energy and work function", "of": {"face": "(0 0 0 1)", "terminations": ["Al, with C at 0.35 Å, Al at 2.26 Å and C at 3.26 Å beneath it as cut", "Al, with C at 0.32 Å, Al at 2.25 Å and C at 3.17 Å beneath it as cut"]}, "method": {"name": "r²SCAN on a slab", "program": "dft", "known_error": "In our r²SCAN tests, work functions were 0.2 eV too low on average and up to 0.7 (37 faces of 16 crystals), and five elements' mean surface energies within 21% of measurement; compounds' are untested."}, "notes": ["The surface stress is rough: in our test on one face of a metal, it went from 0.8 to 1.9 N/m with the mesh and the thickness.", "The slab's two sides differ, so its energy and stress are their means, and any pair of numbers is in the order of the terminations.", "The slab is bare and stoichiometric. A learned potential (PET-OMat) chose its cut and starting positions, from which r²SCAN relaxed it, with its middle held. A reconstruction may have been missed, and no other thickness was tried.", "The values leave out spin–orbit coupling."], "structure": {"cell": {"a": 3.326, "c": 21.925}, "sites": [["Hf", "2d", "1/3", "2/3", 0.0608], ["Al", "2c", 0, 0, 0.165], ["Al", "2c", 0, 0, 0.3514], ["Al", "2d", "1/3", "2/3", 0.5454], ["Al", "2d", "1/3", "2/3", 0.7321], ["C", "1a", 0, 0, 0], ["C", "1b", 0, 0, 0.5], ["C", "2c", 0, 0, 0.2531], ["C", "2d", "1/3", "2/3", 0.6328], ["C", "2d", "1/3", "2/3", 0.8768]], "relaxed_in": "r²SCAN", "starting_structure": "a calculated one from the Materials Cloud three-dimensional crystals database, as copied in the data set Massive Atomic Diversity", "slab": {"atoms": 18, "thickness_A": 21.9, "surface_cell": {"a": 3.33, "b": 3.33, "gamma": 120.0}}}, "values": {"mean_surface_energy_J_per_m2": 1.19, "work_function_eV": [4.01, 4.15], "mean_tensile_surface_stress_averaged_over_directions_N_per_m": 2.6, "outer_atoms_move_out_from_slab_middle_A": [{"Al": -0.09}, {"Al": -0.09}]}, "ground_state": {"method": "r²SCAN", "program": "dft", "energy_above_hull_meV_per_atom": 12, "magnetic_order": "none"}, "notes_on_the_results": {"notes": ["The cut breaks 31.3 Al–Al (2.65 Å) and 20.9 Al–C (2.16 to 2.18 Å) bonds per nm², for the two new faces together."]}, "run_times": {"this_property": ["The learned potential PET-OMat, first guess at the structure, which DFT may not use (18 atoms): 9 s on 4 vCPUs (AMD EPYC).", "The learned potential PET-OMat, screening and relaxations of candidate slabs, 4 runs: from 35 s (at most 112 atoms, 1 face) to 1.9 min (at most 112 atoms, 9 faces) on 16 vCPUs (Intel Xeon), summing to 4.9 min.", "r²SCAN relaxation in a fixed cell, 3 runs (cell with vacuum): from 26 s (18 atoms, 121 k-points, 6 steps) to 30 min (72 atoms, 22 k-points, 6 steps) on 16 vCPUs, summing to 36 min.", "r²SCAN single point, 6 runs: from 20 s (18 atoms, 867 k-points) to 7.8 min (72 atoms, 51 k-points, cell with vacuum) on 16 vCPUs, summing to 13 min.", "Together these used 14 vCPU-hours.", "These runs were for 3 cuts of its faces together."]}}